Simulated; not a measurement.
{"formula": "SrMnO3", "space_group": "C222_1", "property": "infrared spectrum", "method": {"name": "r²SCAN+U (U = 1.7 eV on Mn), from the harmonic vibrations at Γ and the Born charges, with those charges from Berry phases, and with the electronic permittivity in HSE06", "program": "dft", "known_error": "In our tests of r²SCAN on 200 measured infrared and Raman lines of 41 crystals, half of the frequencies were within 1.6% and nine in ten within 7%, soft ones worst, but no intensity was compared with a measurement; none of those tests was on a magnet."}, "notes": ["By symmetry, the optical modes are 13A, seen in Raman spectra alone; and 16B1 + 14B2 + 14B3, seen in both Raman and infrared spectra.", "Only a few kinds of bond are examined in naming a mode's motion, so it may also stretch others.", "The lines are at their harmonic, transverse frequencies, and a negative one is imaginary. Stability away from Γ wasn't calculated. Intensities are areas, averaged over directions and for a mole of the formula as it's written. A relative one has the largest as 100, and is null where symmetry forbids the line. Brackets give the direction of the field that is absorbed. Only the main shares of the kinetic energy are given.", "The remaining notes are on the crystal's structure and ground state.", "In our tests on oxides, the gap in r²SCAN with a U missed measured ones by 0.5 eV on average, and was about as often too wide as too narrow.", "r²SCAN+U can choose the wrong magnetic order, or give one to a crystal that really has none."], "caution": "Some of these results are doubtful; see the notes after them.", "structure": {"cell": {"a": 5.452, "b": 9.434, "c": 9.085}, "sites": [["Sr", "4a", 0.0167, 0, 0], ["Sr", "4b", 0, 0.3359, 0.25], ["Mn", "8c", 0.0156, 0.3329, 0.887], ["O", "4a", 0.5344, 0, 0], ["O", "4b", 0, 0.8193, 0.25], ["O", "8c", 0.2153, 0.2498, 0.4867], ["O", "8c", 0.227, 0.4086, 0.7382]], "relaxed_in": "r²SCAN+U (U = 1.7 eV on Mn)", "starting_structure": "a calculated one from the Materials Project"}, "values": {"infrared_active_lines": 44, "strongest_line_cm-1": 357, "its_intensity_km_per_mol": 1233, "total_intensity_km_per_mol": 5819, "highest_polar_longitudinal_frequency_cm-1": 819, "lines": [{"frequency_cm-1": -1, "symmetry": "B1 (∥ c)", "relative_intensity": 0, "raman_active": true, "kinetic_energy": "O 60%, Sr 22%, Mn 19%"}, {"frequency_cm-1": 63, "symmetry": "A", "relative_intensity": null, "raman_active": true, "kinetic_energy": "O 48%, Sr 32%, Mn 20%"}, {"frequency_cm-1": 68, "symmetry": "B1 (∥ c)", "relative_intensity": 7, "raman_active": true, "kinetic_energy": "Sr 77%"}, {"frequency_cm-1": 73, "symmetry": "B3 (∥ a)", "relative_intensity": 0, "raman_active": true, "kinetic_energy": "O 100%"}, {"frequency_cm-1": 80, "symmetry": "B2 (∥ b)", "relative_intensity": 0, "raman_active": true, "kinetic_energy": "Sr 99%"}, {"frequency_cm-1": 108, "symmetry": "B3 (∥ a)", "relative_intensity": 1, "raman_active": true, "kinetic_energy": "Sr 83%"}, {"frequency_cm-1": 112, "symmetry": "B1 (∥ c)", "relative_intensity": 1, "raman_active": true, "kinetic_energy": "Sr 92%"}, {"frequency_cm-1": 122, "symmetry": "A", "relative_intensity": null, "raman_active": true, "kinetic_energy": "Sr 94%"}, {"frequency_cm-1": 140, "symmetry": "B1 (∥ c)", "relative_intensity": 0, "raman_active": true, "kinetic_energy": "Sr 81%, O 18%"}, {"frequency_cm-1": 143, "symmetry": "B2 (∥ b)", "relative_intensity": 0, "raman_active": true, "kinetic_energy": "Sr 99%"}, {"frequency_cm-1": 149, "symmetry": "B3 (∥ a)", "relative_intensity": 3, "raman_active": true, "kinetic_energy": "Sr 93%"}, {"frequency_cm-1": 152, "symmetry": "A", "relative_intensity": null, "raman_active": true, "kinetic_energy": "Sr 66%, O 28%"}, {"frequency_cm-1": 157, "symmetry": "B2 (∥ b)", "relative_intensity": 16, "raman_active": true, "kinetic_energy": "Sr 54%, O 26%, Mn 20%"}, {"frequency_cm-1": 162, "symmetry": "B3 (∥ a)", "relative_intensity": 11, "raman_active": true, "kinetic_energy": "Sr 56%, O 24%, Mn 20%"}, {"frequency_cm-1": 174, "symmetry": "B1 (∥ c)", "relative_intensity": 4, "raman_active": true, "kinetic_energy": "Sr 75%"}, {"frequency_cm-1": 186, "symmetry": "A", "relative_intensity": null, "raman_active": true, "kinetic_energy": "O 98%"}, {"frequency_cm-1": 192, "symmetry": "B2 (∥ b)", "relative_intensity": 0, "raman_active": true, "kinetic_energy": "O 98%"}, {"frequency_cm-1": 226, "symmetry": "B3 (∥ a)", "relative_intensity": 0, "raman_active": true, "kinetic_energy": "O 82%, Sr 18%"}, {"frequency_cm-1": 238, "symmetry": "B1 (∥ c)", "relative_intensity": 0, "raman_active": true, "kinetic_energy": "O 99%"}, {"frequency_cm-1": 245, "symmetry": "B1 (∥ c)", "relative_intensity": 1, "raman_active": true, "kinetic_energy": "O 54%, Mn 39%"}, {"frequency_cm-1": 245, "symmetry": "A", "relative_intensity": null, "raman_active": true, "kinetic_energy": "O 55%, Mn 39%"}, {"frequency_cm-1": 286, "symmetry": "B3 (∥ a)", "relative_intensity": 0, "raman_active": true, "kinetic_energy": "Mn 69%, O 30%"}, {"frequency_cm-1": 286, "symmetry": "B3 (∥ a)", "relative_intensity": 0, "raman_active": true, "kinetic_energy": "O 100%"}, {"frequency_cm-1": 288, "symmetry": "B1 (∥ c)", "relative_intensity": 0, "raman_active": true, "kinetic_energy": "Mn 71%, O 28%"}, {"frequency_cm-1": 293, "symmetry": "A", "relative_intensity": null, "raman_active": true, "kinetic_energy": "Mn 70%, O 30%"}, {"frequency_cm-1": 334, "symmetry": "B2 (∥ b)", "relative_intensity": 0, "raman_active": true, "kinetic_energy": "Mn 58%, O 42%"}, {"frequency_cm-1": 338, "symmetry": "B1 (∥ c)", "relative_intensity": 13, "raman_active": true, "kinetic_energy": "O 89%"}, {"frequency_cm-1": 350, "symmetry": "B2 (∥ b)", "relative_intensity": 1, "raman_active": true, "kinetic_energy": "O 95%"}, {"frequency_cm-1": 352, "symmetry": "B3 (∥ a)", "relative_intensity": 0, "raman_active": true, "kinetic_energy": "Mn 90%"}, {"frequency_cm-1": 354, "symmetry": "B2 (∥ b)", "relative_intensity": 0, "raman_active": true, "kinetic_energy": "Mn 87%"}, {"frequency_cm-1": 355, "symmetry": "A", "relative_intensity": null, "raman_active": true, "kinetic_energy": "O 97%"}, {"frequency_cm-1": 357, "symmetry": "B1 (∥ c)", "relative_intensity": 100, "raman_active": true, "kinetic_energy": "O 64%, Mn 36%", "motion": "stretches Mn–O"}, {"frequency_cm-1": 360, "symmetry": "B3 (∥ a)", "relative_intensity": 2, "raman_active": true, "kinetic_energy": "O 94%"}, {"frequency_cm-1": 440, "symmetry": "B2 (∥ b)", "relative_intensity": 7, "raman_active": true, "kinetic_energy": "O 80%, Mn 20%"}, {"frequency_cm-1": 441, "symmetry": "B2 (∥ b)", "relative_intensity": 9, "raman_active": true, "kinetic_energy": "O 82%, Mn 18%"}, {"frequency_cm-1": 442, "symmetry": "B3 (∥ a)", "relative_intensity": 9, "raman_active": true, "kinetic_energy": "O 85%, Mn 15%", "motion": "stretches Mn–O"}, {"frequency_cm-1": 445, "symmetry": "B3 (∥ a)", "relative_intensity": 7, "raman_active": true, "kinetic_energy": "O 86%"}, {"frequency_cm-1": 447, "symmetry": "B1 (∥ c)", "relative_intensity": 3, "raman_active": true, "kinetic_energy": "O 87%"}, {"frequency_cm-1": 448, "symmetry": "A", "relative_intensity": null, "raman_active": true, "kinetic_energy": "O 75%, Mn 24%"}, {"frequency_cm-1": 450, "symmetry": "B1 (∥ c)", "relative_intensity": 3, "raman_active": true, "kinetic_energy": "O 88%"}, {"frequency_cm-1": 452, "symmetry": "A", "relative_intensity": null, "raman_active": true, "kinetic_energy": "O 63%, Mn 37%"}, {"frequency_cm-1": 455, "symmetry": "B2 (∥ b)", "relative_intensity": 0, "raman_active": true, "kinetic_energy": "O 82%, Mn 18%"}, {"frequency_cm-1": 462, "symmetry": "A", "relative_intensity": null, "raman_active": true, "kinetic_energy": "Mn 57%, O 43%"}, {"frequency_cm-1": 464, "symmetry": "B1 (∥ c)", "relative_intensity": 53, "raman_active": true, "kinetic_energy": "O 91%", "motion": "stretches Mn–O"}, {"frequency_cm-1": 545, "symmetry": "B2 (∥ b)", "relative_intensity": 50, "raman_active": true, "kinetic_energy": "O 79%, Mn 21%", "motion": "stretches Mn–O"}, {"frequency_cm-1": 549, "symmetry": "B3 (∥ a)", "relative_intensity": 50, "raman_active": true, "kinetic_energy": "O 79%, Mn 21%", "motion": "stretches Mn–O"}, {"frequency_cm-1": 569, "symmetry": "A", "relative_intensity": null, "raman_active": true, "kinetic_energy": "O 71%, Mn 29%", "motion": "stretches Mn–O"}, {"frequency_cm-1": 572, "symmetry": "B1 (∥ c)", "relative_intensity": 0, "raman_active": true, "kinetic_energy": "O 72%, Mn 28%", "motion": "stretches Mn–O"}, {"frequency_cm-1": 602, "symmetry": "B1 (∥ c)", "relative_intensity": 0, "raman_active": true, "kinetic_energy": "O 97%", "motion": "stretches Mn–O"}, {"frequency_cm-1": 604, "symmetry": "A", "relative_intensity": null, "raman_active": true, "kinetic_energy": "O 97%", "motion": "stretches Mn–O"}, {"frequency_cm-1": 615, "symmetry": "B2 (∥ b)", "relative_intensity": 45, "raman_active": true, "kinetic_energy": "O 97%", "motion": "stretches Mn–O"}, {"frequency_cm-1": 616, "symmetry": "B3 (∥ a)", "relative_intensity": 40, "raman_active": true, "kinetic_energy": "O 94%", "motion": "stretches Mn–O"}, {"frequency_cm-1": 626, "symmetry": "B3 (∥ a)", "relative_intensity": 4, "raman_active": true, "kinetic_energy": "O 75%, Mn 24%", "motion": "stretches Mn–O"}, {"frequency_cm-1": 654, "symmetry": "B2 (∥ b)", "relative_intensity": 0, "raman_active": true, "kinetic_energy": "O 90%", "motion": "stretches Mn–O"}, {"frequency_cm-1": 666, "symmetry": "A", "relative_intensity": null, "raman_active": true, "kinetic_energy": "O 91%", "motion": "stretches Mn–O"}, {"frequency_cm-1": 737, "symmetry": "B1 (∥ c)", "relative_intensity": 30, "raman_active": true, "kinetic_energy": "O 100%", "motion": "stretches Mn–O"}, {"frequency_cm-1": 816, "symmetry": "B2 (∥ b)", "relative_intensity": 0, "raman_active": true, "kinetic_energy": "O 90%", "motion": "stretches Mn–O"}]}, "ground_state": {"method": "r²SCAN+U", "program": "dft", "energy_above_hull_meV_per_atom": 0, "magnetic_order": "antiferromagnetic"}, "notes_on_the_results": {"notes": ["The field's k-mesh was a little too coarse. So HSE06's response is corrected by half of the change that PBEsol+U shows from that mesh to a converged one, since HSE06's electronic permittivity changed by about that share in our tests. Uncorrected, the mean electronic permittivity is 5.23. In our tests HSE06's electronic permittivity was 5% below the measured one in MnO, and 7 to 25% below PBEsol+U's in four oxides.", "The Born charges, as means over directions and each element's atoms, are 2.71 for Sr, 4.58 for Mn and −2.43 for O. A line's dipole needn't follow from the mean Born charges, since their principal values run from 3.81 to 6.06 for Mn and from −5.41 to −1.21 for O.", "The lowest vibration at Γ, at 1i cm⁻¹, is too near zero to tell whether the crystal would distort."]}, "run_times": {"this_property": ["r²SCAN+U finite-difference Γ-point phonons with their ground state (20 atoms, 75 k-points, spin-polarised): 31 min on 16 vCPUs (AMD EPYC).", "r²SCAN+U single point with Berry-phase polarisation, 33 runs (20 atoms, 144 k-points, spin-polarised): 1.7 to 3.8 min each on 16 vCPUs, summing to 76 min.", "HSE06 single point (20 atoms, 16 k-points, spin-polarised): 43 s on 16 vCPUs (AMD EPYC).", "HSE06 DFPT permittivity and Born charges with their ground state (20 atoms, 16 k-points, spin-polarised): 28 min on 16 vCPUs (AMD EPYC).", "PBEsol+U single point (20 atoms, 48 k-points, spin-polarised): 35 s on 4 vCPUs (AMD EPYC).", "PBEsol+U single point (20 atoms, 180 k-points, spin-polarised): 33 s on 16 vCPUs (AMD EPYC).", "PBEsol+U single point with band energies, 2 runs (20 atoms, 180 k-points, spin-polarised): 26 s (bands at 5 k-points) and 47 s (bands at 86 k-points) on 16 vCPUs (AMD EPYC).", "PBEsol+U DFPT permittivity and Born charges with their ground state, 2 runs (20 atoms, spin-polarised): 83 s (16 k-points) and 3.9 min (75 k-points, 144-point k-mesh for the field's response in a reduced basis) on 16 vCPUs (AMD EPYC).", "Together these used 38 vCPU-hours."]}}